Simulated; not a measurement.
{"formula": "Cu6TaNbSe8", "space_group": "F-43m", "property": "lattice thermal conductivity", "of": {"temperature_K": 300}, "method": {"name": "the phonons' Boltzmann equation with three-phonon, four-phonon and isotope scattering, and wave-like tunnelling between branches, on forces from r²SCAN", "program": "The DFT code, phono3py 4.13 and FourPhonon 1.3, with our own scripts for the force constants", "known_error": "In our test of r²SCAN near 300 K on 44 crystals that are bonded in three dimensions, it lay typically 13% above single crystals' measured values and 50% above polycrystals', and one in ten was off by a factor of 2."}, "notes": ["Ta and Nb are ordered here on sites with like surroundings, over which a real sample may mix them at random. The conductivity is the ordered model's. Scattering by disorder is left out, so the disordered alloy's may be several times lower, above all where it mixes unlike masses.", "The conductivity is a mean over directions, for the perfect lattice as it is at 0 K, whether or not that survives to this temperature.", "The force constants were fitted to the forces in 54 randomly displaced supercells, with Born charges found by perturbation theory with r²SCAN.", "The strongest bonds set the cubic forces' share, which says little of a loosely held atom.", "The carriers' medians are weighted by the heat that each mode carries, and that of the free path needn't be the product of the other two. These medians follow whichever modes still carry the heat, so more scattering can raise them.", "Branches are counted from the lowest at each wavevector.", "The phonons' mesh has 343 wavevectors, and a listed mode's share of the heat is that of all its equivalent wavevectors together. The modes nearest Γ also stand for the longer waves that the mesh misses, so their shares, and those of the lowest frequencies, depend on the mesh.", "Tunnelling between branches is in the conductivity, and is left out of the shares of the heat and of the medians.", "An element's sites are numbered in the order in which the structure lists them.", "Wavevectors q are in the reciprocal axes of the conventional cell.", "The values leave out spin–orbit coupling.", "The remaining notes are on the crystal's structure and ground state.", "r²SCAN puts Cu's and Ag's filled d levels too high, so such a compound's gap is typically 0.6 to 1.1 eV too narrow, and can close."], "structure": {"cell": {"a": 11.33}, "sites": [["Cu", "24f", 0.2503, 0, 0], ["Ta", "4a", 0, 0, 0], ["Nb", "4b", 0.5, 0.5, 0.5], ["Se", "16e", 0.1245, 0.1245, 0.1245], ["Se", "16e", 0.6247, 0.6247, 0.6247]], "relaxed_in": "r²SCAN", "starting_structure": "a calculated one from the Materials Project"}, "values": {"conductivity_W_per_m_K": 5.8, "isotopically_pure_conductivity_W_per_m_K": 5.8, "conductivity_in_100_nm_grains_W_per_m_K": 2.4, "frequency_below_which_heat_is_carried_in_100_nm_grains_cm-1": {"50%": 41, "90%": 74}, "percent_of_heat_by_the_lowest_three_branches_in_100_nm_grains": 64, "lattice_thermal_diffusivity_mm2_per_s": 3.4, "isochoric_heat_capacity_MJ_per_m3_K": 1.72, "heat_carriers": {"median_free_path_nm": 150, "median_speed_km_per_s": 1.9, "median_lifetime_ps": 74, "percent_of_heat_capacity_that_carries_half_the_heat": 0.54}, "frequency_below_which_heat_is_carried_cm-1": {"50%": 26, "90%": 56}, "percent_of_heat_by_frequency_cm-1": {"0 to 20": 20, "20 to 30": 39, "30 to 40": 15, "40 to 50": 11, "50 to 60": 7, "60 to 70": 3, "70 to 80": 2, "over 80": 3}, "percent_of_heat_by_branch": {"1": 30, "2": 25, "3": 27, "4": 5, "5": 4, "6": 2, "7 to 48": 6}, "modes_that_carry_the_most_heat": [{"branch": 3, "at": "q = (1/7, 1/7, 1/7)", "equivalent_wavevectors": 8, "frequency_cm-1": 24, "speed_km_per_s": 3.2, "lifetime_ps": 200, "percent_of_heat": 17.4}, {"branch": 1, "at": "q = (2/7, 2/7, 0)", "equivalent_wavevectors": 12, "frequency_cm-1": 22, "speed_km_per_s": 1.8, "lifetime_ps": 220, "percent_of_heat": 7.0}, {"branch": 2, "at": "q = (1/7, 1/7, 1/7)", "equivalent_wavevectors": 8, "frequency_cm-1": 16, "speed_km_per_s": 2.1, "lifetime_ps": 180, "percent_of_heat": 6.7}, {"branch": 1, "at": "q = (1/7, 1/7, 1/7)", "equivalent_wavevectors": 8, "frequency_cm-1": 16, "speed_km_per_s": 2.1, "lifetime_ps": 180, "percent_of_heat": 6.7}, {"branch": 2, "at": "q = (3/7, 1/7, 1/7)", "equivalent_wavevectors": 24, "frequency_cm-1": 28, "speed_km_per_s": 2.0, "lifetime_ps": 74, "percent_of_heat": 5.4}, {"branch": 1, "at": "q = (3/7, 1/7, 1/7)", "equivalent_wavevectors": 24, "frequency_cm-1": 26, "speed_km_per_s": 1.7, "lifetime_ps": 99, "percent_of_heat": 5.2}, {"branch": 3, "at": "q = (2/7, 2/7, 0)", "equivalent_wavevectors": 12, "frequency_cm-1": 38, "speed_km_per_s": 2.9, "lifetime_ps": 39, "percent_of_heat": 3.1}, {"branch": 2, "at": "q = (2/7, 2/7, 0)", "equivalent_wavevectors": 12, "frequency_cm-1": 27, "speed_km_per_s": 2.1, "lifetime_ps": 73, "percent_of_heat": 3.1}], "heat_capacity_weighted_anharmonic_linewidth_percent_of_frequency": 1.9, "cubic_forces_at_classical_thermal_displacements_percent_of_harmonic": 19, "four_phonon_percent_of_heat_carrying_phonons_scattering": 9, "tunnelling_percent_of_conductivity": 2}, "ground_state": {"method": "r²SCAN", "program": "dft", "energy_above_hull_meV_per_atom": 0, "magnetic_order": "none"}, "notes_on_the_results": {"notes": ["The conductivity would be 10% higher without four-phonon scattering, and 1% lower in the relaxation-time approximation.", "Our own correction for the longest sound waves, which phono3py's mesh samples poorly, gives 20% of the conductivity.", "The grains' walls are taken to scatter every phonon. The conductivity in grains includes 0.11 W/(m K) of tunnelling, which was calculated again with the walls' scattering added to the modes' widths.", "By the fitted force constants, the lowest optical mode at Γ is 43 cm⁻¹, with 51% of its kinetic energy on Cu and 49% on Se (25% on Se1 and 25% on Se2); and the lowest mode of the waves that double the cell, at X, is 38 cm⁻¹, moving the atoms mostly across the wavevector, with 47% of its kinetic energy on Se (24% on Se1 and 23% on Se2), 31% on Cu and 15% on Ta. Under 40 cm⁻¹ the fit can be off by tens of cm⁻¹, and can hide a weak instability. A mode can be low because its atoms are heavy, so these shares needn't show which atom is held most loosely.", "A separate calculation of its harmonic spectrum, by frozen waves, found no imaginary mode at its own wavevectors."]}, "run_times": {"this_property": ["Drawing of randomly displaced supercells: 2 s on 4 vCPUs (AMD EPYC).", "r²SCAN single point, 6 runs (48 atoms, 4 k-points): 25 to 33 s each on 4 vCPUs (AMD EPYC), summing to 2.7 min.", "r²SCAN single point, 52 runs: from 17 s (64 atoms, 4 k-points) to 81 s (80 atoms, 12 k-points) on 16 vCPUs (AMD EPYC), summing to 26 min.", "r²SCAN DFPT permittivity and Born charges with their ground state (16 atoms, 4×4×4 k-mesh, further k-points of its own for the field's response): 22 s on 16 vCPUs (AMD EPYC).", "phono3py and FourPhonon, phonon Boltzmann transport with three-phonon scattering and randomly sampled four-phonon processes, after a fit of force constants to given forces (16 atoms, 343 three-phonon q-points): 65 s on 16 vCPUs (AMD EPYC).", "Together these used 7.4 vCPU-hours."]}}